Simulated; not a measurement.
{"material": "Pmmn Cu₃Al(021) on Fm-3m TbAs(100)", "family": "joints between two conductors", "design": {"substrate": "TbAs", "film": "Cu3Al", "fit": 1}, "method": "One abrupt interface between two stoichiometric slabs in vacuum, at 0 K, with the film strained to the substrate. Each crystal was relaxed beforehand in r²SCAN+rVV10 in VASP. The learned potential PET-MAD ranked its faces and endings, and with D3 chose the arrangement, and but for a ferromagnet set the film's thinning and inner displacements and each slab's far face, which DFT holds as they are. r²SCAN+rVV10 in our DFT code (PAW, 480 eV, dipole correction) relaxed up to 6 Å on each side of the interface, and the same atoms of each slab alone, for up to three pairs of endings. The values are those of the pair with the highest work of separation less what its two cuts cost in the potential.", "check_against_measurements": {"summary": "The works were compared with published values for 30 pairs. The 6 pairs of solid elements, whose values rest on estimated surface energies, were 0.27 J/m² off (root mean square), but the 24 of a metal on a carbide, nitride or boride, mostly measured as liquid drops and then raised by 28% (the median by which the solid metals' calculated surface energies exceed their liquids' measured surface tensions), were 1.3 J/m² too high on average, and their differences hardly beat predicting none (1.15 against 1.26 J/m²). The work functions of 41 faces, nearly all of elements, were 0.31 eV off, and 0.11 eV too low on average. Works between other compounds, and the distance, are unchecked. About a fifth of the library was added after this comparison: most of its magnets, ordered alloys and semimetals, every crystal of over 24 atoms, and those with Pr, Nd or a noble gas.", "properties": {"work of separation": {"bar": "missed, with an error in a change of 1.18 J/m², against a bar of 0.45 and 1.44 for predicting no change", "least_change_taken_as_resolved": "1.45 J/m²"}, "contact potential": {"bar": "missed, with an error in a change of 0.41 eV, against a bar of 0.30 and 0.82 for predicting no change", "least_change_taken_as_resolved": "0.45 eV"}}}, "known_limit": "Where our DFT code holds a lanthanide's 4f shell in the core, it uses pslibrary's PAW files with an added f projector. That projector was set by agreement with VASP, so a repeat in VASP isn't wholly independent.", "warnings": ["The 4f electrons of Tb are held in the core, as for a trivalent atom.", "Nothing tests whether the two crystals would react, or whether this interface could be grown. Other faces, endings or oxygen contents can give very different values."], "substrate": {"formula": "TbAs", "space_group": "Fm-3m", "lattice_lengths_A": [5.824, 5.824, 5.824], "face": "(100)", "cells_in_the_ending": 1, "outer_planes_before_relaxing": "TbAs, TbAs at 2.9 Å", "bare_work_function_eV": 3.99}, "film": {"formula": "Cu3Al", "space_group": "Pmmn", "lattice_lengths_A": [4.175, 5.096, 4.498], "face": "(021)", "cells_in_the_ending": 1, "outer_planes_before_relaxing": "Cu₃Al, Cu₃Al at 0.7 Å, Cu₃Al at 2.2 Å, Cu₃Al at 2.9 Å", "bare_work_function_eV": 4.73}, "fit": "2 cells of Cu₃Al(021) on 5 of TbAs(100), with [100] along [011], in 84.8 Å² and 136 atoms; the film is strained by −0.4% and −1.4% in the plane and +0.8% along its normal", "values": {"work_of_separation_J_per_m2": 1.87, "shortest_distance_across_A": 2.37, "contact_potential_eV": 0.74}, "standard_errors": {}, "definitions": {"work_of_separation_J_per_m2": "The energy to part the interface into two relaxed slabs, with the film still strained.", "shortest_distance_across_A": "The shortest distance between an atom of the substrate and one of the film.", "contact_potential_eV": "The film's work function less the substrate's, on the bare faces that join."}, "search": ["the learned potential PET-MAD, with D3's dispersion, relaxed 32 placings, and has a work of separation of 2.05 J/m² for this one", "TbAs ends, before relaxing and in one cell of its face, in TbAs, TbAs at 2.9 Å", "Cu₃Al ends, before relaxing and in one cell of its face, in Cu₃Al, Cu₃Al at 0.7 Å, Cu₃Al at 2.2 Å, Cu₃Al at 2.9 Å", "the potential has no spin, and was given Y in place of Tb"], "other_endings": [], "bonding": "shortest distance across 2.37 Å (Cu–As, the film's atom first); contacts within 1.17 times their covalent radii and 0.7 Å of both atoms' shortest: Cu–As 7.1 per nm² at 2.37–2.73 Å, Al–As 1.2 per nm² at 2.44 Å, Cu–Tb 13.0 per nm² at 2.95–3.68 Å, Al–Tb 4.7 per nm² at 3.11–3.49 Å", "structure": {"cell_A": [[4.118, 0.0, 0.0], [0.0, 20.591, 0.0], [0.0, 0.0, 35.84]], "symbols": "Tb As Tb As Tb As Tb As Tb As Tb As Tb As Tb As Tb As Tb As Tb As Tb As Tb As Tb As Tb As Tb As Tb As Tb As Tb As Tb As Cu Cu Al Cu Cu Al Cu Cu Cu Cu Al Cu Cu Al Cu Cu Cu Cu Al Cu Cu Al Cu Cu Cu Cu Al Cu Cu Al Cu Cu Cu Cu Al Cu Cu Al Cu Cu Cu Cu Al Cu Cu Al Cu Cu Cu Cu Al Cu Cu Al Cu Cu Cu Cu Al Cu Cu Al Cu Cu Cu Cu Al Cu Cu Al Cu Cu Cu Cu Al Cu Cu Al Cu Cu Cu Cu Al Cu Cu Al Cu Cu Cu Cu Al Cu Cu Al Cu Cu", "substrate_atoms": 40, "positions_from_the_learned_potential_A": [[2.06, 2.06, 6.68], [4.12, 0.0, 6.54], [4.12, 0.0, 9.47], [2.06, 2.06, 9.5], [2.06, 2.08, 12.32], [4.12, 4.14, 12.38], [4.12, 0.12, 15.21], [2.06, 2.1, 15.07], [2.06, 6.18, 6.68], [4.12, 4.12, 6.54], [4.12, 4.12, 9.47], [2.06, 6.18, 9.5], [2.06, 6.18, 12.4], [0.0, 8.22, 12.39], [4.12, 4.09, 15.25], [2.06, 6.17, 15.43], [2.06, 10.3, 6.68], [4.12, 8.24, 6.54], [4.12, 8.24, 9.47], [2.06, 10.3, 9.5], [2.06, 10.28, 12.3], [4.12, 12.35, 12.37], [4.12, 8.25, 15.32], [2.06, 10.24, 15.02], [2.06, 14.42, 6.68], [4.12, 12.36, 6.54], [4.12, 12.36, 9.47], [2.06, 14.42, 9.5], [2.06, 14.41, 12.42], [4.12, 16.48, 12.47], [4.12, 12.24, 15.25], [2.06, 14.3, 15.34], [2.06, 18.54, 6.68], [4.12, 16.48, 6.54], [4.12, 16.48, 9.47], [2.06, 18.54, 9.5], [2.06, 18.53, 12.4], [4.12, 0.0, 12.36], [0.01, 16.48, 15.44], [2.06, 18.65, 15.32], [4.11, 20.35, 29.26], [4.11, 17.78, 29.26], [4.11, 15.22, 29.3], [4.11, 2.36, 29.23], [2.05, 13.94, 28.65], [2.05, 1.07, 28.74], [2.05, 19.07, 28.64], [2.05, 16.51, 28.65], [4.11, 13.93, 27.09], [4.11, 1.06, 27.09], [4.11, 19.07, 27.12], [4.11, 16.5, 27.08], [2.05, 17.79, 26.39], [2.05, 15.22, 26.4], [2.05, 2.33, 26.41], [2.05, 20.38, 26.42], [4.11, 17.79, 24.91], [4.11, 15.21, 24.9], [4.11, 2.33, 24.91], [4.11, 20.36, 24.91], [2.05, 1.04, 24.2], [2.05, 19.07, 24.19], [2.05, 16.49, 24.19], [2.05, 13.91, 24.19], [4.11, 1.08, 22.7], [4.11, 19.09, 22.7], [4.11, 16.51, 22.7], [4.11, 13.94, 22.69], [2.05, 15.22, 21.99], [2.05, 2.36, 21.97], [2.05, 20.37, 21.97], [2.05, 17.79, 21.99], [4.11, 15.21, 20.52], [4.11, 2.33, 20.5], [4.11, 20.35, 20.49], [4.11, 17.78, 20.51], [2.05, 19.05, 19.79], [2.05, 16.5, 19.75], [2.05, 13.94, 19.77], [2.05, 1.08, 19.74], [4.11, 19.02, 18.25], [4.11, 16.48, 18.33], [4.11, 13.93, 18.26], [4.11, 0.97, 18.22], [2.05, 2.27, 17.43], [2.05, 20.28, 17.63], [2.05, 17.73, 17.55], [2.05, 15.25, 17.55], [4.11, 10.05, 29.26], [4.11, 7.49, 29.26], [4.11, 4.92, 29.3], [4.11, 12.66, 29.23], [2.05, 3.64, 28.65], [2.05, 11.37, 28.74], [2.05, 8.77, 28.64], [2.05, 6.22, 28.65], [4.11, 3.64, 27.09], [4.11, 11.36, 27.09], [4.11, 8.77, 27.12], [4.11, 6.2, 27.08], [2.05, 7.49, 26.39], [2.05, 4.93, 26.4], [2.05, 12.63, 26.41], [2.05, 10.08, 26.42], [4.11, 7.49, 24.91], [4.11, 4.92, 24.9], [4.11, 12.63, 24.91], [4.11, 10.06, 24.91], [2.05, 11.34, 24.2], [2.05, 8.78, 24.19], [2.05, 6.19, 24.19], [2.05, 3.61, 24.19], [4.11, 11.37, 22.7], [4.11, 8.8, 22.7], [4.11, 6.21, 22.7], [4.11, 3.65, 22.69], [2.05, 4.93, 21.96], [2.05, 12.64, 21.96], [2.05, 10.07, 21.95], [2.05, 7.5, 21.95], [4.11, 4.91, 20.47], [4.11, 12.64, 20.5], [4.11, 10.07, 20.48], [4.11, 7.5, 20.46], [2.05, 8.79, 19.71], [2.05, 6.2, 19.71], [2.05, 3.62, 19.73], [2.05, 11.37, 19.69], [4.11, 8.8, 18.25], [4.11, 6.18, 18.19], [4.11, 3.54, 18.3], [4.11, 11.4, 18.22], [2.05, 12.71, 17.51], [2.05, 10.09, 17.46], [2.05, 7.51, 17.53], [2.05, 4.85, 17.52]], "relaxed_positions_A": [[2.06, 2.06, 6.68], [4.12, 0.0, 6.54], [4.12, 0.0, 9.47], [2.06, 2.06, 9.5], [2.06, 2.08, 12.33], [4.12, 4.15, 12.38], [4.11, 0.13, 15.22], [2.06, 2.11, 15.11], [2.06, 6.18, 6.68], [4.12, 4.12, 6.54], [4.12, 4.12, 9.47], [2.06, 6.18, 9.5], [2.06, 6.18, 12.39], [-0.0, 8.21, 12.39], [4.11, 4.09, 15.27], [2.06, 6.18, 15.45], [2.06, 10.3, 6.68], [4.12, 8.24, 6.54], [4.12, 8.24, 9.47], [2.06, 10.3, 9.5], [2.06, 10.29, 12.31], [4.12, 12.36, 12.37], [4.11, 8.25, 15.31], [2.06, 10.25, 15.06], [2.06, 14.42, 6.68], [4.12, 12.36, 6.54], [4.12, 12.36, 9.47], [2.06, 14.42, 9.5], [2.06, 14.42, 12.41], [4.12, 16.48, 12.46], [4.11, 12.26, 15.27], [2.06, 14.32, 15.35], [2.06, 18.54, 6.68], [4.12, 16.48, 6.54], [4.12, 16.48, 9.47], [2.06, 18.54, 9.5], [2.06, 18.54, 12.4], [4.12, -0.0, 12.35], [-0.0, 16.49, 15.41], [2.06, 18.65, 15.36], [4.11, 20.33, 29.34], [4.11, 17.76, 29.33], [4.11, 15.2, 29.38], [4.11, 2.35, 29.31], [2.05, 13.92, 28.73], [2.05, 1.05, 28.82], [2.05, 19.05, 28.72], [2.05, 16.49, 28.73], [4.11, 13.91, 27.17], [4.11, 1.05, 27.17], [4.11, 19.05, 27.2], [4.11, 16.48, 27.16], [2.05, 17.77, 26.47], [2.05, 15.2, 26.48], [2.05, 2.32, 26.49], [2.05, 20.36, 26.5], [4.11, 17.77, 24.99], [4.11, 15.19, 24.98], [4.11, 2.32, 24.99], [4.11, 20.34, 24.99], [2.05, 1.03, 24.28], [2.05, 19.05, 24.27], [2.05, 16.47, 24.27], [2.05, 13.89, 24.27], [4.11, 1.06, 22.78], [4.11, 19.07, 22.78], [4.11, 16.49, 22.78], [4.11, 13.93, 22.77], [2.05, 15.2, 22.06], [2.05, 2.34, 22.04], [2.05, 20.35, 22.02], [2.05, 17.78, 22.04], [4.11, 15.19, 20.58], [4.11, 2.33, 20.54], [4.11, 20.36, 20.53], [4.11, 17.77, 20.56], [2.05, 19.04, 19.84], [2.05, 16.49, 19.79], [2.05, 13.93, 19.82], [2.05, 1.07, 19.76], [4.11, 19.01, 18.31], [4.11, 16.48, 18.36], [4.11, 13.94, 18.33], [4.11, 0.98, 18.26], [2.05, 2.3, 17.47], [2.05, 20.27, 17.66], [2.05, 17.72, 17.59], [2.05, 15.25, 17.57], [4.11, 10.04, 29.34], [4.11, 7.47, 29.33], [4.11, 4.91, 29.38], [4.11, 12.64, 29.31], [2.05, 3.62, 28.73], [2.05, 11.35, 28.82], [2.05, 8.75, 28.72], [2.05, 6.2, 28.73], [4.11, 3.62, 27.17], [4.11, 11.34, 27.17], [4.11, 8.76, 27.2], [4.11, 6.18, 27.16], [2.05, 7.48, 26.47], [2.05, 4.91, 26.48], [2.05, 12.61, 26.49], [2.05, 10.06, 26.5], [4.11, 7.47, 24.99], [4.11, 4.9, 24.98], [4.11, 12.61, 24.99], [4.11, 10.04, 24.99], [2.05, 11.32, 24.28], [2.05, 8.76, 24.27], [2.05, 6.17, 24.27], [2.05, 3.6, 24.27], [4.11, 11.36, 22.78], [4.11, 8.78, 22.78], [4.11, 6.19, 22.78], [4.11, 3.63, 22.77], [2.05, 4.91, 22.03], [2.05, 12.62, 22.02], [2.05, 10.04, 22.02], [2.05, 7.49, 22.0], [4.11, 4.89, 20.54], [4.11, 12.64, 20.55], [4.11, 10.08, 20.54], [4.11, 7.49, 20.52], [2.05, 8.78, 19.75], [2.05, 6.19, 19.78], [2.05, 3.6, 19.75], [2.05, 11.37, 19.73], [4.11, 8.79, 18.29], [4.11, 6.2, 18.28], [4.11, 3.57, 18.34], [4.11, 11.4, 18.27], [2.05, 12.72, 17.57], [2.05, 10.1, 17.49], [2.05, 7.49, 17.57], [2.05, 4.89, 17.54]], "largest_force_eV_per_A": 0.023}, "run_times": ["structure search with the learned potential PET-MAD and D3 (136 atoms): 138 s on 16 vCPUs (AMD EPYC).", "r²SCAN+rVV10 relaxation of a slab in our DFT code, 3 runs (40 to 136 atoms): 16 to 514 s each on 16 vCPUs (AMD EPYC, Intel Xeon).", "r²SCAN+rVV10 single point of a slab in our DFT code, 3 runs (40 to 136 atoms): 19 to 396 s each on 16 vCPUs (AMD EPYC)."]}